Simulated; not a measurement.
{"formula": "Fe3TiO6", "space_group": "P1", "property": "magnetocrystalline anisotropy and orbital moments", "method": {"name": "r²SCAN with spin–orbit coupling, by second variation with a local stand-in for r²SCAN's exchange–correlation kernel in the spins' response", "program": "dft", "known_error": "On insulators with first-row d³ or high-spin d⁵ ions in our tests, it missed the measured anisotropy by up to 0.35 meV per magnetic atom."}, "notes": ["In the calculated order, spins are parallel out to 2.91 Å, and opposed in all of the Fe1–Fe2 pairs at 2.93 Å and in none of the Fe1–Fe3 pairs at 3.04 Å. An element's sites are numbered as they come in the structure. The real crystal's pattern can be another.", "Orbital moments are means over a site's atoms, within atomic spheres, in second variation, and positive where parallel to the atom's spin.", "The anisotropy field is 2K/M, the magnetic hardness is √(K/μ₀M²), and the bound on the energy product is for a coercivity as large as that field.", "The finest k-mesh has 1,440 points, with 68 empty bands and a smearing of 0.05 eV.", "The remaining notes are on the crystal's structure and ground state.", "In our tests on oxides, the gap in r²SCAN with a U missed measured ones by 0.5 eV on average, and was about as often too wide as too narrow.", "r²SCAN+U can choose the wrong magnetic order, or give one to a crystal that really has none.", "With a U, an order of the d orbitals can distort a crystal far more than it really does."], "caution": "Some of these results are doubtful; see the notes after them.", "structure": {"cell": {"a": 5.073, "b": 5.089, "c": 5.433, "alpha": 116.62, "beta": 90.93, "gamma": 119.75}, "sites": [["Fe", "1a", 0, 0, 0], ["Fe", "1a", 0.2185, 0.433, 0.6345], ["Fe", "1a", 0.7194, 0.4384, 0.1285], ["Ti", "1a", 0.5087, 0.0146, 0.5096], ["O", "1a", 0.1246, 0.5553, 0.3323], ["O", "1a", 0.3282, 0.2333, 0.8158], ["O", "1a", 0.4211, 0.215, 0.3218], ["O", "1a", 0.5992, 0.9127, 0.8181], ["O", "1a", 0.7941, 0.9155, 0.3329], ["O", "1a", 0.9122, 0.4987, 0.8107]], "relaxed_in": "r²SCAN+U (U = 2.5 eV on Fe and 1.4 eV on Ti)", "starting_structure": "a calculated one from the Materials Project"}, "values": {"anisotropy_constant_MJ_per_m3": 0.97, "anisotropy_energy_meV_per_magnetic_atom": 0.21, "easy_axis": "[1 0.36 0.44]", "hard_axis": "[−0.06 0.76 1]", "direction_is_clear_of_the_known_error": false, "anisotropy_field_T": 5.4, "magnetic_hardness_parameter": 2.45, "bound_on_the_energy_product_kJ_per_m3": 40, "spin_magnetisation_T": 0.45, "orbital_moments_μB": {"spins along [1 0.36 0.44]": {"Fe2": 0.014, "Fe1": 0.047, "Fe3": 0.03}, "spins along [0.47 1 −0.13]": {"Fe2": 0.014, "Fe1": 0.034, "Fe3": 0.026}}}, "ground_state": {"method": "r²SCAN+U", "program": "dft", "energy_above_hull_meV_per_atom": 20, "magnetic_order": "ferrimagnetic"}, "notes_on_the_results": {"notes": ["Spin–orbit coupling is added to the collinear state by second variation. In r²SCAN the spin moments within atomic spheres are Fe2 −3.73, Fe1 3.53, Fe3 3.65, Ti 0.07, O3 0.05, O5 0.06, O1 0.04 μB. This calculation leaves out the U, so its moments and gap differ from the ground state's. Without spin–orbit coupling, and on a rough k-mesh, the gap is about 0.3 eV.", "The easiest direction comes out as [1 0.36 0.44]. Spins along [0.47 1 −0.13] cost 0.208 meV per magnetic atom more, and along [−0.06 0.76 1], the hardest, 0.356. The barrier between the first two is K = 0.97 MJ/m³. In our tests on insulators semilocal functionals have missed by as much as this K, so which direction is easiest is in some doubt.", "In meV per magnetic atom, the energy along [0.47 1 −0.13] less that along [1 0.36 0.44] is made of +0.228 from spin–orbit coupling in second variation and −0.020 from the dipolar fields of every atom's moment, an anion's too (without a sample's shape). Half the change in each element's spin–orbit energy is Fe +0.236, Ti +0.005, O −0.014. That splits what two elements cause together equally between them, and would add up to the first part if second order were exact.", "The anisotropy is for 0 K, and includes the dipolar energy. We haven't tested the orbital moments against measurements. The anisotropy belongs to the distorted crystal, and can be quite different in space group R3, with which the relaxation began.", "The remaining notes are on the crystal's structure and ground state.", "The crystal's relaxation began in space group R3 with 10 atoms in the primitive cell, and didn't keep that symmetry."]}, "run_times": {"this_property": ["r²SCAN single point with force-theorem magnetic anisotropy, 2 runs (10 atoms, 180 k-points, spin-polarised): 61 s and 2.9 min (1,440-point k-mesh for the non-self-consistent bands) on 16 vCPUs (AMD EPYC).", "pymatgen, Ewald sums of magnetic dipoles: 1 s on 4 vCPUs (AMD EPYC).", "Together these used 63 vCPU-minutes."]}}